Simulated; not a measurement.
{"formula": "BaCo2Sn4O11", "space_group": "C2/c", "property": "magnetic ground state among collinear orders", "method": {"name": "r²SCAN+U (U = 2.3 eV on Co)", "program": "dft", "known_error": "On oxides and halides with a U in our tests, it told rightly whether a magnet has a net moment or is an antiferromagnet in 158 of 184, missed measured ordered moments by 0.3 μB on average, and gave an order to 10 of 11 that really have none. Its competing phases and elements may have used any of our builds. Put on one zero, their energies agreed within 0.13 meV per atom in nine of ten, but about one magnetic run in fifty ended in another state."}, "notes": ["The moments are spins alone, and a site's is that within a sphere whose radius is about 0.4 of its atom's shortest bond.", "A label such as Co1 counts that element's sites, in the structure's order.", "The values with spin–orbit coupling rest on a further run, with no atom moved and the spins started along c. All the others leave it out.", "In our tests on oxides, the gap in r²SCAN with a U missed measured ones by 0.5 eV on average, and was about as often too wide as too narrow."], "caution": "Some of these results are doubtful; see the notes after them.", "values": {"magnetic_order": "antiferromagnetic", "kind_of_order_is_decided_in_this_method": true, "net_moment_μB_per_formula_unit": 0.0, "site_moments_μB": {"Co1": [2.61, -2.61], "Co2": [2.5, -2.5], "O1": [0.05, -0.05], "O2": [0.03, -0.03], "O4": [0.05, -0.05], "O5": [0.03, -0.03]}, "with_spin_orbit": {"sizes_of_spin_moments_μB": {"Co": {"from": 2.5, "to": 2.61}}}, "without_it_on_the_same_k_points": {"sizes_of_spin_moments_μB": {"Co": {"from": 2.5, "to": 2.61}}}, "list_of_orders": [{"order": "the ground state's order (spins opposed in all of the Co1–Co2 pairs at 3.93 Å, none at 5.82 Å and half at 5.87 Å)", "energy_meV_per_magnetic_atom": -5.4}, {"order": "spins opposed in all of the Co1–Co2 pairs at 3.93 Å, all at 5.82 Å and none at 5.87 Å", "energy_meV_per_magnetic_atom": -5.0}, {"order": "spins opposed in half of the Co1–Co2 pairs at 3.93 Å, half at 5.82 Å and all at 5.87 Å", "energy_meV_per_magnetic_atom": -4.0}, {"order": "spins opposed in half of the Co1–Co2 pairs at 3.93 Å, half at 5.82 Å and half at 5.87 Å", "energy_meV_per_magnetic_atom": -4.0}, {"order": "parallel spins", "energy_meV_per_magnetic_atom": 0}]}, "structure": {"cell": {"a": 6.079, "b": 10.611, "c": 14.092, "beta": 89.94}, "sites": [["Ba", "4e", 0, 0.1681, 0.25], ["Co", "4c", 0.25, 0.25, 0], ["Co", "4e", 0, 0.8317, 0.25], ["Sn", "4a", 0, 0, 0], ["Sn", "4d", 0.25, 0.25, 0.5], ["Sn", "8f", 0.0079, 0.4971, 0.3538], ["O", "4e", 0, 0.6449, 0.25], ["O", "8f", 0.0042, 0.3262, 0.4188], ["O", "8f", 0.0083, 0.1636, 0.5773], ["O", "8f", 0.2209, 0.425, 0.2472], ["O", "8f", 0.2369, 0.0849, 0.0815], ["O", "8f", 0.2425, 0.0862, 0.4173]], "relaxed_in": "r²SCAN+U (U = 2.3 eV on Co)", "starting_structure": "a calculated one from the Materials Project"}, "ground_state": {"method": "r²SCAN+U", "program": "dft", "energy_above_hull_meV_per_atom": 0}, "notes_on_the_results": {"notes": ["By their coarse meshes of k-points, the list's energies can be several meV off.", "Spins are opposed in all of the Co1–Co2 pairs at 3.93 Å.", "This is the lowest state found from ten collinear starts. The list's distances and energies, per Co, are from rougher runs with fewer k-points, on the structure relaxed from parallel spins. With the full k-points, and relaxed only where that promised a gain, this state lies 6.1 meV per Co below parallel spins. Relaxing this order promised next to no gain, so its structure is the one to which the parallel start relaxed. The list leaves out further states, from −2.9 up.", "The electrons with a U may settle in several states, and this is the lowest that a search found in this cell."]}}